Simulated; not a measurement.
{"formula": "BaBi2O4", "space_group": "C2/m", "property": "point defect", "of": {"defect": "F on O's site", "site": ["O", "4i", 0.3367, 0, 0.5785]}, "method": {"name": "r²SCAN+rVV10 supercell at one k-point, searched from several starting structures in PBEsol, corrected for its size, and set against HSE06's band edges", "program": "VASP 6.6.1, with our DFT code for the band edges and the permittivity, and pydefect 0.10.1 for the correction", "known_error": "Twenty donors' levels were 0.15 eV from measured ones on average, but the seven deeper than 0.1 eV were 0.4 off and the worst 1.4; formation energies were 0.5 eV off for Schottky and Frenkel pairs, nearly all in halides, and a like calculation of neutral oxygen vacancies was 0.8 eV off."}, "notes": ["Charges from +1 to −1 were calculated, in a supercell of 56 atoms whose images lie 10.7 Å apart. There, at one mean-value k-point, away from Γ, VASP relaxed twelve defect structures with PBEsol, and then, with r²SCAN+rVV10, the best at each charge that the defect held. A relaxation stops, often at its first step in the second functional, once it is predicted to gain under 4 meV more in the first or 8 meV in the second, and that gain is counted. One that runs out of steps may have up to 50 meV left. The size correction (after Kumagai and Oba) uses a static permittivity of 9 to 38 by axis. Of three sites it is on the one that is lowest at a charge of +1, by 0.70 and 0.80 eV in PBEsol. Its other charges were started only there, and on another site its levels may differ. Of the four sites that O has, only three were calculated.", "Only the nearest neighbours are listed, so longer bonds may be left out. In such a compound of Bi, HSE06's gap may be too wide as well as too narrow, and the levels' depths err with it. The edges' error also passes into the formation energies of charged states, and of those with a shallow or localised carrier.", "The remaining notes are on the crystal's structure and ground state.", "Without spin–orbit coupling, a wide gap in r²SCAN+rVV10 of an oxide of Bi is typically within about 10% of the measured edge of absorption.", "With spin–orbit coupling a gap in r²SCAN+rVV10 is usually too narrow, so it needn't be nearer the real one than the gap without."], "caution": "The crystal's structure or ground state is in some doubt; see the notes after the results.", "values": {"host_band_gap_eV": 3.72, "stable_charges": [1, -1], "transition_levels": [{"charges": "+1/-1", "above_valence_band_eV": 3.26, "below_conduction_band_eV": 0.46}], "formation_energy_with_fermi_level_at_valence_band_top_eV": {"+1": -1.9, "0": 1.54, "-1": 4.62}, "formation_energy_with_fermi_level_in_mid_gap_eV": -0.04, "growth_for_these_energies": {"favours_the_defect": "most", "chemical_potentials_from_elements_at_0_K_eV": {"F": -4.24, "O": -2.24}, "in_equilibrium_with": ["elemental Bi", "solid Bi₂O₃ from the Materials Project", "solid BaF₂ from the Materials Project"]}, "capture_of_a_carrier": {"charge_before": -1, "captures": "hole", "zero_phonon_line_eV": 3.09, "relaxation_energy_eV": 0.63, "mean_phonon_energy_meV": 42, "huang_rhys_factor": 14.9, "classical_barrier_to_nonradiative_capture_eV": 2.42, "emission_peak_if_radiative_eV": 2.46, "emission_width_at_300_K_eV": 0.47}}, "structure": {"cell": {"a": 19.614, "b": 4.425, "c": 6.076, "beta": 91.65}, "sites": [["Ba", "4i", 0.232, 0, 0.2672], ["Bi", "4i", 0.0993, 0, 0.8142], ["Bi", "4i", 0.4296, 0, 0.736], ["O", "4i", 0.0843, 0, 0.165], ["O", "4i", 0.2022, 0, 0.8403], ["O", "4i", 0.3367, 0, 0.5785], ["O", "4i", 0.4033, 0, 0.0739]], "relaxed_in": "r²SCAN+rVV10", "starting_structure": "a calculated one, made by putting other elements into a structure from the Materials Project or the Crystallography Open Database and relaxing it with the learned potential PET-OMat"}, "ground_state": {"method": "r²SCAN+rVV10", "program": "our DFT code", "energy_above_hull_meV_per_atom": 0, "magnetic_order": "none"}, "notes_on_the_results": {"notes": ["Aligned by the mean electrostatic potential, HSE06's valence-band top lies 0.52 eV below r²SCAN+rVV10's, and its conduction-band bottom 0.19 eV above r²SCAN+rVV10's, whose gap is 3.02 eV with the supercell's settings. These values leave out spin–orbit coupling, which narrows the ground state's gap by 0.16 eV. Unless it is said below, a deep level stays put while those edges move, so its depth changes by that edge's shift.", "The level (+1/−1) takes more than one electron at once (negative U), and there the charge 0 lies 0.17 eV higher.", "At a charge of +1, it has 1 Bi at 2.32 Å and 3 Ba at 2.79 to 2.86 Å, where O had 1 Bi at 2.03 Å and 3 Ba at 2.76 Å. At a charge of −1, it has 3 Bi at 2.53 to 3.52 Å, 3 Ba at 2.59 to 3.52 Å and 2 O at 2.70 to 2.84 Å, where O had 2 Bi at 2.03 to 3.51 Å and 3 Ba at 2.76 Å, and lies 1.0 Å off the site.", "At a charge of −1 the defect can capture a hole from the valence-band top, which frees 3.09 eV. The atoms then move, by 4.6 amu^½ Å in mass-weighted distance, and give 0.63 eV to phonons, so the emission peaks at 2.46 eV. Of that relaxation, 0.25 eV is the correction for the cell's size, mostly for the ions' polarisation beyond it. The motion and its forces are only those within the cell. By the forces that set off that motion, the phonons' mean energy is 42 meV, and so the Huang–Rhys factor is 15. That makes the band 0.38 eV wide at half its height in the cold, and 0.47 eV at 300 K. The two states' parabolas cross 2.4 eV up, which is the classical barrier to capture without light. Any error in HSE06's gap passes into these energies. This capture is at the level (0/−1), 3.09 eV above the valence-band top and 0.63 eV below the conduction-band bottom. That isn't among the levels above, since the state at a charge of 0 misses being stable by 0.17 eV where it comes nearest. In that state, with one unpaired electron and 60% of the atoms' spin on one Bi, it has 2 Bi at 2.49 to 2.86 Å, 3 Ba at 2.61 to 3.21 Å and 2 O at 2.88 to 2.98 Å, where O had 1 Bi at 2.03 Å and 3 Ba at 2.76 Å, and lies 0.6 Å off the site. Stiff modes rule the phonons' mean energy, so the Huang–Rhys factor is a lower bound. The hole is taken from its band's edge, though by this method it first traps itself in this crystal, by 0.50 eV, which would lower the zero-phonon line by as much. In our tests in GaN, this method's emission peaks were 0.15 to 0.9 eV too low.", "F₂ and O₂ are taken as no richer than at 1000 K and 1 bar, and all else is at 0 K. With the Fermi level less than 1.90 eV above the valence-band top its energy is below zero, so it would form until it had pushed the Fermi level back.", "The remaining notes are on the crystal's structure and ground state.", "The crystal's relaxation moved far from the starting structure."]}, "run_times": {"this_property": ["Our DFT code, r²SCAN single point (14 atoms, 36 k-points): 8 s on 4 vCPUs (AMD EPYC 9R45).", "Our DFT code, r²SCAN single point (14 atoms, 144 k-points): 12 s on 16 vCPUs (AMD EPYC).", "Our DFT code, r²SCAN single point with band energies, 4 runs (14 atoms): from 13 s (100 k-points, bands at 4 k-points) to 29 s (36 k-points, bands at 90 k-points) on 4 vCPUs (Intel Xeon), summing to 86 s.", "Our DFT code, HSE06 single point with band energies (14 atoms, 25 k-points, bands at 6 k-points): 93 s on 16 vCPUs (AMD EPYC).", "Our DFT code, r²SCAN DFPT Γ-point phonons, permittivity and Born charges with their ground state (14 atoms, 36 k-points, further k-points of its own for the field's response): 1.7 min on 4 vCPUs (Intel Xeon 6975P-C).", "pydefect, finite-size charge corrections, 12 runs: 2 to 3 s each on 4 vCPUs (AMD EPYC), summing to 27 s.", "Its runs, timed or not, include those on the perfect crystal, and any on an element, but not those behind its hull of competing phases."]}}